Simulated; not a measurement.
{"formula": "Ag6SeSF2", "space_group": "P1", "property": "Seebeck coefficient against doping and temperature", "of": {"carriers": "holes"}, "method": {"name": "Boltzmann equation at a constant relaxation time, on r²SCAN's bands with spin–orbit coupling", "program": "The DFT code and BoltzTraP2 26.3.1", "known_error": "In our tests on 18 doped crystals with gaps under 1 eV in r²SCAN, it missed 76 measured coefficients by 24 μV/K in the median, and nine in ten by under 100."}, "notes": ["BoltzTraP2 interpolated the bands from 633 k-points that symmetry leaves distinct, and misses further points near the edges by about 1 meV.", "Each mass is that of one parabolic band with as many holes and the same conductivity or Seebeck coefficient. Those are of the holes alone, and count the undoped crystal's own among them.", "The values without an axis are for grains of all orientations side by side. In so low a symmetry the axes are the conductivity's principal ones, which are found anew at each doping and temperature.", "While one sign of carrier conducts, the coefficient depends on how the relaxation time changes with energy, and not on its length. The second set of values has scattering in proportion to the density of states, which in doped crystals missed measurements by more, nearly always falling short, and sometimes had the wrong sign.", "The highest power factor is sought among the dopings of 10¹⁷ to 10²¹ per cm³ that give the coefficient the carriers' own sign, and leave the Fermi level within 0.5 eV of the gap.", "Doping only moves the Fermi level in the static crystal's bands, which is crude at 10²¹ per cm³. Phonon drag and polarons are left out, and whether the crystal can be so doped or so heated isn't calculated.", "The remaining notes are on the crystal's structure and ground state.", "r²SCAN puts Cu's and Ag's filled d levels too high, so such a compound's gap is typically 0.6 to 1.1 eV too narrow, and can close."], "caution": "Some of these results are doubtful; see the notes after them.", "structure": {"cell": {"a": 6.123, "b": 6.396, "c": 6.385, "alpha": 61.15, "beta": 64.39, "gamma": 62.47}, "sites": [["Ag", "1a", 0, 0, 0], ["Ag", "1a", 0.0258, 0.6277, 0.8346], ["Ag", "1a", 0.0957, 0.4034, 0.5078], ["Ag", "1a", 0.3201, 0.8047, 0.3064], ["Ag", "1a", 0.5473, 0.837, 0.6215], ["Ag", "1a", 0.6477, 0.2969, 0.3427], ["Se", "1a", 0.3668, 0.1815, 0.8189], ["S", "1a", 0.7907, 0.6831, 0.2613], ["F", "1a", 0.6752, 0.4451, 0.9342], ["F", "1a", 1.0003, 0.0489, 0.5359]], "relaxed_in": "r²SCAN", "starting_structure": "a calculated one from the Alexandria database"}, "values": {"net_doping_per_cm3": [1e+18, 1e+19, 1e+20, 1e+21], "seebeck_coefficient_microvolt_per_K": {"300 K": [561, 365, 183, 43], "600 K": [636, 452, 257, 87], "900 K": [-20, 450, 303, 120]}, "seebeck_coefficient_with_scattering_by_density_of_states_microvolt_per_K": {"300 K": [467, 275, 124, 6], "600 K": [497, 386, 200, 30], "900 K": [-380, 190, 242, 60]}, "seebeck_coefficient_by_axis_microvolt_per_K": {"best conducting": {"300 K": [564, 368, 185, 39], "600 K": [640, 450, 254, 77], "900 K": [87, 462, 295, 106]}, "second": {"300 K": [561, 365, 183, 37], "600 K": [625, 448, 253, 77], "900 K": [-123, 416, 295, 110]}, "third": {"300 K": [529, 334, 159, 111], "600 K": [645, 485, 302, 186], "900 K": [-149, 482, 382, 205]}}, "conductivity_over_relaxation_time_1e18_per_ohm_m_s": {"300 K": [0.032, 0.32, 3.1, 23], "600 K": [0.028, 0.27, 2.6, 20], "900 K": [0.09, 0.23, 2.1, 16]}, "conductivity_over_relaxation_time_by_axis_1e18_per_ohm_m_s": {"best conducting": {"300 K": [0.062, 0.62, 6.1, 46], "600 K": [0.054, 0.53, 5.2, 38], "900 K": [0.14, 0.43, 4.0, 30]}, "second": {"300 K": [0.028, 0.28, 2.7, 19], "600 K": [0.024, 0.23, 2.2, 16], "900 K": [0.098, 0.19, 1.7, 13]}, "third": {"300 K": [0.007, 0.068, 0.57, 4.2], "600 K": [0.0056, 0.054, 0.53, 5.8], "900 K": [0.036, 0.063, 0.57, 6.2]}}, "undoped_seebeck_coefficient_microvolt_per_K": {"600 K": -227, "900 K": -198}, "undoped_seebeck_coefficient_with_scattering_by_density_of_states_microvolt_per_K": {"600 K": -579, "900 K": -403}, "undoped_seebeck_coefficient_by_axis_microvolt_per_K": {"best conducting": {"600 K": -140, "900 K": -162}, "second": {"600 K": -248, "900 K": -213}, "third": {"600 K": -463, "900 K": -282}}, "undoped_conductivity_over_relaxation_time_1e18_per_ohm_m_s": {"600 K": 0.0055, "900 K": 0.1}, "undoped_conductivity_over_relaxation_time_by_axis_1e18_per_ohm_m_s": {"best conducting": {"600 K": 0.008, "900 K": 0.14}, "second": {"600 K": 0.0061, "900 K": 0.11}, "third": {"600 K": 0.0024, "900 K": 0.043}}, "undoped_carriers_of_each_sign_per_cm3": {"600 K": 6.1e+16, "900 K": 1.3e+18}, "fermi_level_below_the_valence_band_top_eV": {"300 K": [-0.09, -0.03, 0.04, 0.19], "600 K": [-0.26, -0.14, -0.01, 0.17], "900 K": [-0.4, -0.27, -0.09, 0.13]}, "conductivity_mass_in_electron_masses": {"300 K": [0.87, 0.87, 0.91, 1.2], "600 K": [1.0, 1.0, 1.1, 1.4], "900 K": [1.3, 1.3, 1.3, 1.7]}, "seebeck_mass_in_electron_masses": {"300 K": [1.7, 1.7, 1.8, 1.4], "600 K": [1.7, 1.7, 1.7, 1.5], "900 K": [1.6, 1.6, 1.6, 1.5]}, "highest_power_factor_over_relaxation_time_1e10_W_per_m_K2_s": {"300 K": 11, "600 K": 21, "900 K": 28}, "doping_at_that_power_factor_per_cm3": {"300 K": 2e+20, "600 K": 3e+20, "900 K": 4e+20}, "seebeck_coefficient_at_that_power_factor_microvolt_per_K": {"300 K": 150, "600 K": 168, "900 K": 180}, "gap_of_these_bands_eV": 0.71}, "ground_state": {"method": "r²SCAN", "program": "dft", "energy_above_hull_meV_per_atom": 17, "magnetic_order": "none"}, "notes_on_the_results": {"notes": ["The undoped crystal's own electrons and holes change the coefficient by 10 μV/K or more up to 10¹⁸ per cm³ at 600 K and up to 10¹⁹ at 900 K, and the second set's often at heavier doping and lower temperature too. Those values, of which some even have their sign reversed, hang on the gap, and on giving electrons and holes the same relaxation time. r²SCAN usually makes a gap too narrow. HSE06 gives these bands a gap of 1.28 eV.", "The bands have a gap of 0.71 eV, against a gap of 0.73 eV without spin–orbit coupling.", "Within 0.3 eV of their top, the valence bands have maxima at a point near k = (0.49, −0.21, 0.28) (2 valleys, in one spin–orbit branch), at a point near k = (0.5, −0.21, 0.29) (2 valleys, in one spin–orbit branch, 0.03 eV lower), at the zone-boundary point k = (0.5, 0.5, 0) (one valley, in one spin–orbit branch, 0.04 eV lower) and at a point near k = (0.36, 0.29, 0.29) (2 valleys, in one spin–orbit branch, 0.26 eV lower). Here k is in the reciprocal axes of the conventional cell. Valleys with a barrier of under 15 meV between them count as one. Where the coupling parts the spins, a valley that is named for a point may lie beside it.", "The undoped values hang on the gap, and the coefficient above all on the assumption that electrons and holes have the same relaxation time. At 600 K they hold only for a perfect crystal, since a real one's defects can outnumber so few carriers. At 300 K the gap is too wide for the sums to give them."]}, "run_times": {"this_property": ["r²SCAN+SOC single point with band energies, 5 runs (10 atoms, 5×5×5 k-mesh): from 32 s (bands at 112 k-points) to 2.5 min (bands at 136 k-points) on 16 vCPUs, summing to 5.8 min.", "BoltzTraP2, band interpolation and Boltzmann transport (10 atoms, 10 bands, 633 irreducible k-points): 10 s on 4 vCPUs (AMD EPYC).", "BoltzTraP2, band interpolation and search for valleys (10 atoms, 10 bands, 633 irreducible k-points): 7 s on 4 vCPUs (AMD EPYC).", "Together these used 94 vCPU-minutes."]}}